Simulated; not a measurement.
{"formula": "SrWN3", "space_group": "P1", "property": "band gap under pressure", "method": {"name": "r²SCAN, from cells of slightly less and more volume with the shape and atoms relaxed, at 0 K", "program": "our DFT code", "known_error": "In our tests of r²SCAN on nine mostly stiff crystals without moments, the gap's dE/d ln V was on average 1.0 eV from the measured one and its dE/dP 7 meV per GPa, though a soft crystal's error per GPa can be many times that."}, "notes": ["The slopes leave out spin–orbit coupling, which can change them.", "The remaining notes are on the crystal's structure and ground state.", "The gap in r²SCAN is typically 20 to 30% too narrow, by our tests."], "values": {"gap_slope_with_pressure_meV_per_GPa": 21.9, "gap_slope_with_log_volume_eV": -2.26, "least_direct_gap_slope_with_log_volume_eV": -1.45, "hydrostatic_bulk_modulus_GPa": 103}, "structure": {"cell": {"a": 3.666, "b": 6.343, "c": 6.63, "alpha": 110.07, "beta": 96.37, "gamma": 91.06}, "sites": [["Sr", "1a", 0, 0, 0], ["Sr", "1a", 0.063, 0.531, 0.4702], ["W", "1a", 0.4754, 0.5088, 0.9824], ["W", "1a", 0.5509, 0.0313, 0.477], ["N", "1a", 0.068, 0.101, 0.4238], ["N", "1a", 0.5142, 0.3341, 0.1436], ["N", "1a", 0.5217, 0.8064, 0.1672], ["N", "1a", 0.5648, 0.8615, 0.6422], ["N", "1a", 0.6461, 0.3712, 0.6832], ["N", "1a", 0.9494, 0.4867, 0.8472]], "relaxed_in": "r²SCAN", "starting_structure": "a calculated one from the Materials Project"}, "ground_state": {"method": "r²SCAN", "program": "our DFT code", "energy_above_hull_meV_per_atom": 51, "band_gap_eV": 1.34, "band_gap_with_spin_orbit_eV": 1.28, "magnetic_order": "none"}, "notes_on_the_results": {"notes": ["With 2% less and more volume (steps of 0.02 in ln V), and the shape and atoms relaxed, the pressure changes by +2.12 and −2.01 GPa, which is a bulk modulus of 103 GPa. Each 1% of volume changes a by 0.17%, b by 0.47% and c by 0.58%, and the angles too.", "The r²SCAN gap changes by +45 meV when squeezed and by −45 meV when stretched, so dE/d ln V is −2.26 eV and dE/dP is 21.9 meV per GPa.", "The least direct gap changes by +30 meV when squeezed and by −28 meV when stretched, so its dE/d ln V is −1.45 eV and its dE/dP is 14.0 meV per GPa.", "The remaining notes are on the crystal's structure and ground state.", "An estimate puts this formula's other structure higher. It rests on a stored DFT result in VASP's r²SCAN+rVV10, shifted by a fit to the scale of our DFT code's r²SCAN. Only the shift depends on a structure that a learned potential relaxed."]}, "run_times": {"this_property": ["Our DFT code, r²SCAN relaxation in a fixed cell, 11 runs (10 atoms, 250 k-points): from 18 s (5 steps) to 40 s (8 steps) on 16 vCPUs (AMD EPYC), summing to 5.0 min.", "Our DFT code, r²SCAN single point with band energies, 3 runs (10 atoms, bands at 71 k-points): from 17 s (72 k-points) to 17 s (60 k-points) on 4 vCPUs (AMD EPYC), summing to 51 s.", "Together these used 83 vCPU-minutes."]}}